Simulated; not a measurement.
{"formula": "La6Sb3AsS2", "space_group": "C2/m", "property": "Mössbauer parameters", "of": {"nucleus": "121Sb"}, "method": {"name": "r²SCAN+rVV10", "program": "dft", "known_error": "In our tests its isomer shifts missed 16 measured ones by 0.5 mm/s on average, and its quadrupole couplings missed 83 measured ones of various elements, three of them Sb's, by 10% in the median."}, "notes": ["The parameters are for atoms at rest. Velocities are for the γ ray of 37.13 keV. The coupling is eQVzz, for the ground level's tabulated quadrupole moment Q of −543 mb (Stone, IAEA, INDC(NDS)-0833, 2021). A site's number counts its element's sites in the structure's order.", "The isomer shift is against InSb, from the density at the nucleus by a straight line that is fitted to the measured shifts of 16 sites. In our tests that line put InSb itself at +0.47 mm/s, and not at zero. How well it ranks similar crystals hasn't been tested.", "Spin–orbit coupling is left out, which can move the gradients at and beside Sb. In our tests it moved some heavy elements' by next to nothing, and Bi's in Bi₂Se₃ by over half."], "caution": "Some of these results are doubtful; see the notes after them.", "values": {"sites": {"Sb1": {"isomer_shift_mm_per_s": 1.08, "quadrupole_coupling_mm_per_s": -0.66, "Vzz_1e21_V_per_m2": 1.5, "asymmetry": 0.64, "Vzz_axis": "at 45° to its shortest bond (to La)"}, "Sb2": {"isomer_shift_mm_per_s": 1.13, "quadrupole_coupling_mm_per_s": -0.6, "Vzz_1e21_V_per_m2": 1.37, "asymmetry": 0.25, "Vzz_axis": "at 53° to its shortest bond (to La)"}}, "mean_isomer_shift_mm_per_s": 1.11}, "structure": {"cell": {"a": 19.272, "b": 4.431, "c": 8.833, "beta": 103.16}, "sites": [["La", "4i", 0.1631, 0, 0.5916], ["La", "4i", 0.1703, 0, 0.0729], ["La", "4i", 0.496, 0, 0.2584], ["Sb", "2a", 0, 0, 0], ["Sb", "4i", 0.3331, 0, 0.6686], ["As", "2c", 0, 0, 0.5], ["S", "4i", 0.3323, 0, 0.1655]], "relaxed_in": "r²SCAN+rVV10", "starting_structure": "a calculated one from the Alexandria database"}, "ground_state": {"method": "r²SCAN+rVV10", "program": "dft", "energy_above_hull_meV_per_atom": 34, "magnetic_order": "none"}, "notes_on_the_results": {"notes": ["At Sb1, a coarser mesh of k-points changes the quadrupole coupling by 0.04 mm/s.", "At Sb2, a coarser mesh of k-points changes the quadrupole coupling by 0.07 mm/s.", "By Löwdin's projections, Sb1's valence shell holds 1.52 s and 3.87 p electrons, of which the p orbital along the axis of Vzz holds 1.29 electrons, and the two across it 1.29 each on average; Sb2's valence shell holds 1.51 s and 3.86 p electrons, of which the p orbital along the axis of Vzz holds 1.29 electrons, and the two across it 1.29 each on average. These counts move charge from anions to cations, so they compare only between sites with like neighbours, and to about 0.03 electron. In our tests an imbalance of under 0.2 electron followed the gradient poorly. In a few test crystals an s electron was worth about −19 mm/s of shift, and a p electron +1."]}, "run_times": {"this_property": ["r²SCAN+rVV10 single point with electric field gradients, 2 runs (12 atoms): 22 s (288 k-points) and 35 s (588 k-points) on 16 vCPUs (AMD EPYC).", "r²SCAN+rVV10 single point (12 atoms, 288 k-points): 28 s on 16 vCPUs (AMD EPYC).", "Together these used 23 vCPU-minutes."]}}